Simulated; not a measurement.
{"formula": "Na2MgF4", "space_group": "Pbam", "property": "spin–orbit splittings at the band edges", "method": {"name": "r²SCAN with spin–orbit coupling", "program": "dft", "known_error": "In our tests on 11 semiconductors with no atom heavier than tellurium, r²SCAN's split-off energies were typically 5% under the measured ones (in Carrier and Wei, arXiv:cond-mat/0403409), while its gaps are usually too narrow, and its spin splittings have had only one test against measurement (Sakano et al., arXiv:1205.3005)."}, "notes": ["The bands, and so the gap, were made self-consistent with spin–orbit coupling, with no atom moved.", "The crystal has an inversion, which with time reversal keeps every level twofold, so no band's spins are split.", "The remaining notes are on the crystal's structure and ground state.", "The gap of a halide in r²SCAN is typically 25 to 35% too narrow, by our tests."], "caution": "The crystal's structure or ground state is in some doubt; see the notes after the results.", "structure": {"cell": {"a": 5.512, "b": 9.563, "c": 3.104}, "sites": [["Na", "4g", 0.0662, 0.3191, 0], ["Mg", "2b", 0, 0, 0.5], ["F", "4g", 0.225, 0.0452, 0], ["F", "4h", 0.1337, 0.8112, 0.5]], "relaxed_in": "r²SCAN", "starting_structure": "a calculated one from the Alexandria database"}, "values": {"r²SCAN_gap_without_the_coupling_eV": 7.45, "r²SCAN_gap_with_the_coupling_eV": 7.45, "valence_top_at": "Γ", "conduction_bottom_at": "Γ", "valence_spin_splitting_meV": 0, "valence_spin_splitting_coefficient_α_eV_Å": 0, "conduction_spin_splitting_meV": 0, "conduction_spin_splitting_coefficient_α_eV_Å": 0}, "ground_state": {"method": "r²SCAN", "program": "dft", "energy_above_hull_meV_per_atom": 12, "magnetic_order": "none"}, "notes_on_the_results": {"notes": ["Without the coupling, neither edge is a threefold level that lies clear of the other bands, so no split-off energy is given.", "The remaining notes are on the crystal's structure and ground state.", "Learned potentials relaxed some other structures of this formula and put them higher, and DFT didn't calculate them, so one may still be lower."]}, "run_times": {"this_property": ["r²SCAN+SOC single point with band energies (14 atoms, 60 k-points, with a search for the band edges over many further k-points): 8 s on 16 vCPUs (Intel Xeon)."]}}